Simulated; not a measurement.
{"formula": "Rb2AmO3", "space_group": "C2/m", "property": "electric field gradients and quadrupole couplings", "method": {"name": "r²SCAN", "program": "dft", "known_error": "In our tests on 74 crystals, none a known magnet or with a U, 83 quadrupole couplings lay typically 10% from the measured ones, but small ones can be far off, and in four salts with nearly degenerate d orbitals Fe's Mössbauer splittings were mostly 1.6 to 3 times too large."}, "notes": ["The gradients are for atoms at rest. Vzz is the tensor's principal value of largest size. A coupling is the size of eQVzz/h, for the isotope's tabulated quadrupole moment Q (Stone, IAEA, INDC(NDS)-0833, 2021). A site's number counts its element's sites in the structure's order.", "Spin–orbit coupling is left out, which can move the gradients at and beside Am. In our tests it moved some heavy elements' by next to nothing, and Bi's in Bi₂Se₃ by over half.", "The remaining notes are on the crystal's structure and ground state.", "A partly filled 5f shell has several states in r²SCAN, and a calculation can end in one that is up to 0.1 eV per atom above the lowest, with another gap and another ranking of the magnetic orders. In our tests against measurement, r²SCAN bound trivalent americium too weakly, by about 0.8 eV for each Am atom, and tetravalent by 0.4. So it can make americium divalent where it really isn't.", "r²SCAN puts the filled 5f levels of americium too high and the empty ones too low, so the real gap may be much wider than r²SCAN's, as it was by 1.5 to 2 eV in our tests of three dioxides.", "r²SCAN can choose the wrong magnetic order, or give one to a crystal that really has none."], "caution": "The crystal's structure or ground state is in some doubt; see the notes after the results.", "structure": {"cell": {"a": 6.315, "b": 10.929, "c": 6.86, "beta": 108.29}, "sites": [["Rb", "2a", 0, 0, 0], ["Rb", "2d", 0, 0.5, 0.5], ["Rb", "4g", 0, 0.3446, 0], ["Am", "4h", 0, 0.1675, 0.5], ["O", "4i", 0.1667, 0, 0.6807], ["O", "8j", 0.243, 0.1991, 0.3137]], "relaxed_in": "r²SCAN", "starting_structure": "a guess, made by putting other elements into another crystal's structure, with its cell estimated from like compounds, by learned potentials and a fit to DFT's volumes"}, "values": {"sites": {"Rb1": {"Vzz_1e21_V_per_m2": -14.8, "asymmetry": 0.33, "Vzz_axis": "at 16° to its shortest bond (to O)", "isotope": "87Rb", "quadrupole_coupling_size_MHz": 47.7, "highest_NQR_line_MHz": 24.3}, "Rb2": {"Vzz_1e21_V_per_m2": 10.2, "asymmetry": 0.0, "Vzz_axis": "at 65° to its shortest bond (to O)", "isotope": "87Rb", "quadrupole_coupling_size_MHz": 32.9, "highest_NQR_line_MHz": 16.5}, "Rb3": {"Vzz_1e21_V_per_m2": -11.7, "asymmetry": 0.02, "Vzz_axis": "at 36° to its shortest bond (to O)", "isotope": "87Rb", "quadrupole_coupling_size_MHz": 37.7, "highest_NQR_line_MHz": 18.9}, "Am": {"Vzz_1e21_V_per_m2": null}, "O1": {"Vzz_1e21_V_per_m2": -2.97, "asymmetry": 0.59, "isotope": "17O", "quadrupole_coupling_size_MHz": 1.84, "highest_NQR_line_MHz": 0.521}, "O2": {"Vzz_1e21_V_per_m2": -3.67, "asymmetry": 0.63, "isotope": "17O", "quadrupole_coupling_size_MHz": 2.27, "highest_NQR_line_MHz": 0.64}}}, "ground_state": {"method": "r²SCAN", "program": "dft", "energy_above_hull_meV_per_atom": null, "magnetic_order": "ferromagnetic", "kind_of_order_is_decided_in_this_method": false}, "notes_on_the_results": {"notes": ["In 10²¹ V/m², Vzz comes out as +26.7 (asymmetry 0.09) at Am. That isn't given as a value, since the f shell may be partly filled, and this calculation can't be relied on for which of its orbitals are filled.", "The gradients are those of the magnetic state, whose order, uneven filling of the orbitals or slight distortion can give a site a gradient or an asymmetry that the structure's symmetry forbids. Where it makes a site's atoms differ, the largest is given. Vzz runs from −3.67 to −1.82 at O2. An NQR line leaves out the hyperfine field of that order, which would split it.", "The remaining notes are on the crystal's structure and ground state.", "The ground state's moments on americium are the spins alone, without the orbital moments that spin–orbit coupling brings. The real moments on americium, and their order, may be quite different, or they may vanish.", "The magnetic order is undecided, since the lowest states are too close to rank with confidence.", "An order of the f orbitals shifts atoms by up to 0.06 Å, which is averaged out in the structure that is given.", "The f electrons can settle in several states here, and a plain start needn't reach the lowest. So after a first relaxation and search of the magnetic orders, the DFT code searched for it, on coarse settings and with no symmetry imposed. The r²SCAN structure and order were then found again, starting from that search's orbitals, which may have less symmetry than the structure that is given. A lower state may still exist, as in a larger cell. The crystal isn't compared with competing phases, since their orbitals weren't searched in that way. The ground state wasn't run with spin–orbit coupling, since such a run can't be started from chosen orbitals here."]}, "run_times": {"this_property": ["r²SCAN single point with electric field gradients (12 atoms, 192 k-points, spin-polarised): 1.9 min on 4 vCPUs (Intel Xeon)."]}}